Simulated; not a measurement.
{"formula": "CsRbK4Bi2", "space_group": "P-6m2", "property": "band gap", "method": {"name": "HSE06, without phonons or spin–orbit coupling, but for the values that name the coupling", "program": "dft", "known_error": "In our tests on 27 semiconductors to which it gave under 1 eV, HSE06 missed the measured gap by 0.2 eV on average."}, "notes": ["The change that spin–orbit coupling makes to the gap is from HSE06 made self-consistent with it.", "In our tests on 16 gaps under 4 eV, HSE06 with the coupling was 0.2 eV narrower than measured on average, and it can be 1 eV narrower in an ionic crystal."], "caution": "Some of these results are doubtful; see the notes after them.", "structure": {"cell": {"a": 6.434, "c": 10.744}, "sites": [["Cs", "1a", 0, 0, 0], ["Rb", "1b", 0, 0, 0.5], ["K", "2h", "1/3", "2/3", 0.3306], ["K", "2i", "2/3", "1/3", 0.1684], ["Bi", "1c", "1/3", "2/3", 0], ["Bi", "1f", "2/3", "1/3", 0.5]], "relaxed_in": "r²SCAN+rVV10", "starting_structure": "a calculated one from the Open Quantum Materials Database"}, "values": {"band_gap_eV": 0.21, "gap_type": "indirect", "valence_top_at": "H", "conduction_bottom_at": "Γ", "least_direct_gap_eV": 0.35, "least_direct_gap_at": "Γ", "band_gap_with_spin_orbit_eV": 0.0}, "ground_state": {"method": "r²SCAN+rVV10", "program": "dft", "energy_above_hull_meV_per_atom": 71, "band_gap_eV": 0.09, "band_gap_with_spin_orbit_eV": 0.0, "magnetic_order": "none"}, "notes_on_the_results": {"notes": ["With the coupling, any gap is under 0.05 eV.", "The remaining notes are on the crystal's structure and ground state.", "Spin–orbit coupling takes the ground state's density of states at the Fermi level from 0.00 to 0.27 per eV per atom."]}, "run_times": {"this_property": ["HSE06 single point with band energies, 9 runs (8 atoms): from 15 s (32 k-points, bands at 2 k-points) to 67 s (75 k-points, bands at 3 k-points) on 16 vCPUs, summing to 5.6 min.", "HSE06+SOC single point with band energies (8 atoms, 32 k-points, bands at 1 k-point): 90 s on 32 vCPUs (Intel Xeon).", "Together these used 2.3 vCPU-hours."]}}